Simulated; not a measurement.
{"formula": "In8As7P", "space_group": "F-43m", "property": "a calculation that gave no result", "of": {"calculation": "a search for hops in a learned potential", "settings": {"ion": "P", "by": "interstitial"}}, "method": {"name": "a search for hops in a learned potential, for the crystal as relaxed in r²SCAN+rVV10", "program": "UPET 0.3.1, and the DFT code"}, "caution": "The crystal's structure or ground state is in some doubt; see the notes after the results.", "structure": {"cell": {"a": 12.114}, "sites": [["In", "16e", 0.1251, 0.1251, 0.1251], ["In", "16e", 0.6228, 0.6228, 0.6228], ["As", "4a", 0, 0, 0], ["As", "24g", 0.5004, 0.25, 0.25], ["P", "4b", 0.5, 0.5, 0.5]], "relaxed_in": "r²SCAN+rVV10", "starting_structure": "an ordered model of a disordered alloy, made by putting other elements into a structure from the Materials Project or the Crystallography Open Database and relaxing it with the learned potential PET-OMat"}, "ground_state": {"method": "r²SCAN+rVV10", "program": "dft", "energy_above_hull_meV_per_atom": 2, "magnetic_order": "none"}, "notes_on_the_results": {"notes": ["No barrier is given for interstitial P, since the search in the learned potential failed to reach the saddle of a hop that may decide the barrier, and a second search, in PET-OMat, gave no sound path either. So DFT had no sound path to calculate. The search ran in the learned potential PET-MAD, in a supercell of 64 atoms that repeats every 12.1 Å, with the crystal's lattice held. The interstitial and its saddles were then relaxed again in a cell of 256 atoms (21.0 Å), whose energies are given. The potential has no notion of charge. The interstitial can rest in several forms. Form A is a pair of P atoms 2.13 Å apart that share one P site. Form B, which is 0.11 eV higher, is at (0.07, 0.23, 0.57), with 2 As at 2.35 Å and 1 In at 2.43 Å. Form C, which is 0.11 eV higher, is at (0.18, 0.18, 0.73), with 2 As at 2.35 Å and 1 In at 2.43 Å. Form D, which is as low, is a pair of P atoms 2.07 Å apart that share one P site. Energies are counted from the interstitial's lowest form. The interstitial's lowest hops are one from form A to form D, of 1.02 Å, with its saddle at 0.17 eV; one from form C to form C, of 0.84 Å along ⟨110⟩, at 0.52 eV. Of 23 candidate hops, 4 were followed to a saddle, and 2 of those proved to be several hops in a row. Halfway along, and roughly relaxed by the potential in the smaller cell, 3 hops whose saddles weren't reached lie at 0.31 eV, 0.57 eV and 0.91 eV. The search broke down there, so that is no result. One of their bands had its highest image at 13.16 eV when given up, which is no result either. The search was then repeated with PET-OMat as the potential. As the potential relaxes them, without DFT, the hops that it followed to a saddle cross the crystal in all three directions at 0.48 eV. That figure doesn't count as a value. As the potential relaxes it, a form of the interstitial has equivalent places 0.6 Å apart, which the search counts as one. No saddle was sought for the step between them, so if the path needs that step, the barrier may be higher. Every barrier, place, length and energy here, but the perfect crystal's, comes from structures that the learned potential relaxed and DFT didn't. Fixed settings of the search for hops, unless a run says otherwise: BFGS relaxes the defect's forms to 0.015 eV/Å or for 150 steps, whichever comes first. A band starts with 5 to 9 images between its ends, and has springs of 1 eV/Å² and the improved tangent. FIRE moves it to 0.3 eV/Å or for 25 steps, and then, with its top image climbing and looser limits for the others, to 0.04 eV/Å or for 80 steps. A band that passes a resting place is split there. A top image that hasn't settled is then moved on its own, by BFGS. A hop is given up if its ends relax to other places, if over 0.12 eV/Å is left on its top image, or if an atom jumps over 2.2 Å between images. In a larger cell BFGS relaxes each form and saddle to 0.01 eV/Å or for 110 steps, with a saddle kept from moving along its band. Any band still running 120 minutes into the search is stopped, and so is any relaxation at 180 minutes. Within one search, any second potential only recalculates the energies, with no atom moved, and its figures aren't given here.", "The remaining notes are on the crystal's structure and ground state.", "In r²SCAN+rVV10, a gap as narrow as this crystal's is often half the real one, or less."]}, "run_times": {"this_calculation": ["The learned potential PET-MAD, relaxations and nudged elastic bands for an interstitial's hops (65 atoms, at least 4 paths, minima and saddles relaxed again with 257 atoms): 20 min on 16 vCPUs (AMD EPYC).", "The learned potential PET-OMat, relaxations and nudged elastic bands for an interstitial's hops (65 atoms, at least 10 paths, minima and saddles relaxed again with 257 atoms): 36 min on 16 vCPUs (AMD EPYC).", "Together these used 15 vCPU-hours."]}}